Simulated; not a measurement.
{"formula": "NaH3Se2O6", "space_group": "P2_1/c", "property": "elastic stiffness", "method": {"name": "r²SCAN, from the stresses under strains of about 1% with the atoms relaxed, at 0 K", "program": "dft", "known_error": "In our tests of r²SCAN on semiconductors and insulators without moments, the bulk modulus was typically 6% from the measured one (167 crystals), and the shear modulus 4%, mostly too high (57)."}, "notes": ["The constants are the independent ones, in Voigt's notation, with x along a and y in the plane of a and b.", "The first three moduli are a polycrystal's, as Hill's means of Reuss's and Voigt's bounds, and they give the sound speeds and the Debye temperature. The hydrostatic bulk modulus is a single crystal's, in the limit of zero pressure. The minimum conductivity is Cahill's estimate of what vibrations alone would carry in the same solid fully disordered, at high temperature, and isn't the crystal's.", "An elastically stable crystal can still have unstable vibrations.", "The remaining notes are on the crystal's structure and ground state.", "The gap in r²SCAN is typically 20 to 30% too narrow, by our tests."], "caution": "Some of these results are doubtful; see the notes after them.", "structure": {"cell": {"a": 4.338, "b": 6.266, "c": 11.144, "beta": 109.01}, "sites": [["Na", "2a", 0, 0, 0], ["H", "2c", 0, 0, 0.5], ["H", "4e", 0.1904, 0.0628, 0.8099], ["Se", "4e", 0.3067, 0.6378, 0.8476], ["O", "4e", 0.0264, 0.1835, 0.7946], ["O", "4e", 0.1108, 0.6485, 0.9588], ["O", "4e", 0.4555, 0.6161, 0.361]], "relaxed_in": "r²SCAN", "starting_structure": "a calculated one from the Materials Project"}, "values": {"bulk_modulus_GPa": 20.7, "shear_modulus_GPa": 11.0, "young_modulus_GPa": 28.0, "poisson_ratio": 0.27, "elastically_stable": true, "elastic_constants_GPa": {"C11": 29.1, "C12": 21.0, "C13": 18.5, "C22": 31.2, "C23": 7.7, "C33": 38.2, "C44": 18.7, "C55": 21.7, "C66": 12.7, "C15": 0.7, "C25": -3.2, "C35": -6.8, "C46": 0.4}, "density_g_per_cm3": 3.25, "hydrostatic_bulk_modulus_GPa": 19.9, "bulk_modulus_bounds_GPa": [19.9, 21.4], "shear_modulus_bounds_GPa": [8.0, 14.0], "universal_anisotropy_index": 3.9, "bulk_over_shear_modulus": 1.88, "young_moduli_along_x_y_z_GPa": [8.8, 13.4, 20.9], "linear_compressibilities_along_x_y_z_per_TPa": [-0.66, 28.0, 22.9], "longitudinal_sound_speed_km_per_s": 3.3, "transverse_sound_speed_km_per_s": 1.84, "mean_sound_speed_km_per_s": 2.05, "debye_temperature_K": 267, "minimum_lattice_thermal_conductivity_W_per_m_K": 0.74}, "measured": ["Measured: density 3.18 g/cm³ (298 K, X-ray density, X-ray diffraction).", "Measured: density 3.2 g/cm³ (298 K, directly measured density)."], "ground_state": {"method": "r²SCAN", "program": "dft", "energy_above_hull_meV_per_atom": 28, "magnetic_order": "none"}, "notes_on_the_results": {"notes": ["The crystal is so anisotropic that its polycrystal's shear modulus, and what follows from that, is only a rough guide.", "The remaining notes are on the crystal's structure and ground state.", "The crystal lies 28 meV per atom above another structure of this formula, one from the Materials Project in space group Pc."]}, "run_times": {"this_property": ["r²SCAN relaxation in a fixed cell for the elastic constants, 9 runs (24 atoms, 60 k-points): from 11 s (7 steps) to 24 s (6 steps) on 16 vCPUs, summing to 2.7 min."]}}